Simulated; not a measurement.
{"formula": "Ba2Au3Ga4Ge", "space_group": "P-4m2", "property": "Bader charges", "method": {"name": "r²SCAN, with Bader's analysis of the density", "program": "our DFT code", "known_error": "In our tests on over 100 crystals, our DFT code's and VASP's mean charges of an element differed by 0.01 e in the median, and by about 0.3 e at most, in perchlorates, where our DFT code's match a calculation with all the electrons."}, "notes": ["Sites are numbered by element in the order of the structure's list, and are given only where an element's atoms differ by 0.05 e or more.", "A Bader charge is not an oxidation state: in a salt it's usually smaller, and in an alloy it also counts how the atoms share the space.", "Our own script averages the atoms' charges, and gives any maximum of the density on a bond between two like atoms of a non-metal or metalloid to those atoms.", "Electrons between the atoms, as in an electride, count as an atom's unless the density has a maximum there.", "The values leave out spin–orbit coupling."], "structure": {"cell": {"a": 4.618, "c": 10.664}, "sites": [["Ba", "2g", 0, 0.5, 0.2494], ["Au", "1a", 0, 0, 0], ["Au", "2g", 0, 0.5, 0.6233], ["Ga", "1c", 0.5, 0.5, 0.5], ["Ga", "1d", 0, 0, 0.5], ["Ga", "2g", 0, 0.5, 0.8709], ["Ge", "1b", 0.5, 0.5, 0]], "relaxed_in": "r²SCAN", "starting_structure": "a calculated one from the Alexandria database"}, "values": {"mean_charges_e": {"Ba": 1.3, "Au": -1.07, "Ga": 0.26, "Ge": -0.44}, "charges_of_unlike_sites_e": {"Au1": -0.91, "Au2": -1.14, "Ga1": 0.33, "Ga2": 0.32, "Ga3": 0.2}, "mean_basin_volumes_Å3": {"Ba": 25.5, "Au": 27.4, "Ga": 17.8, "Ge": 23.2}}, "ground_state": {"method": "r²SCAN", "program": "our DFT code", "energy_above_hull_meV_per_atom": 16, "magnetic_order": "none"}, "run_times": {"this_property": ["Our DFT code, r²SCAN single point with Bader charges (10 atoms, 384 k-points): 38 s on 4 vCPUs (AMD EPYC)."]}}